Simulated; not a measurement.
{"material": "Pm-3m HoRh(100) on Fm-3m TiC(100)", "family": "joints between two conductors", "design": {"substrate": "TiC", "film": "HoRh", "fit": 1}, "method": "One abrupt interface between two stoichiometric slabs in vacuum, at 0 K, with the film strained to the substrate. Indices are on the axes of each space group's standard setting. Each crystal was relaxed beforehand in r²SCAN+rVV10 in VASP. The learned potential PET-MAD ranked its faces and endings, and with D3 chose the arrangement, and but for magnetic metals and some other magnets set the film's thinning and inner displacements and each slab's far face, which DFT holds as they are. r²SCAN+rVV10 in our DFT code (PAW, 480 eV, dipole correction) relaxed up to 6 Å on each side of the interface, and the same atoms of each slab alone, for up to three pairs of endings. The values are those of the pair with the highest work of separation less the cost of its two cuts, which is the potential's less what the bare slabs gain in DFT.", "check_against_measurements": {"summary": "The works were compared with published values for 30 pairs. The 6 pairs of solid elements, whose values rest on estimated surface energies, were 0.27 J/m² off (root mean square), but the 24 of a metal on a carbide, nitride or boride, mostly measured as liquid drops and then raised by 28% (the median by which the solid metals' calculated surface energies exceed their liquids' measured surface tensions), were 1.3 J/m² too high on average, and their differences hardly beat predicting none (1.15 against 1.26 J/m²). The work functions of 41 faces, nearly all of elements, were 0.31 eV off, and 0.11 eV too low on average. Works between other compounds, and the distance, are unchecked. About a fifth of the library was added after this comparison: most of its magnets, ordered alloys and semimetals, every crystal of over 24 atoms, and those with Pr, Nd or a noble gas.", "properties": {"work of separation": {"bar": "missed, with an error in a change of 1.18 J/m², against a bar of 0.45 and 1.44 for predicting no change", "least_change_taken_as_resolved": "1.45 J/m²"}, "contact potential": {"bar": "missed, with an error in a change of 0.41 eV, against a bar of 0.30 and 0.82 for predicting no change", "least_change_taken_as_resolved": "0.45 eV"}}}, "warnings": ["The 4f electrons of Ho are held in the core, as for a trivalent atom, by pslibrary's PAW files with an added f projector that was set by agreement with VASP.", "Nothing tests how far the two crystals would react in time, or whether this interface could be grown. Other faces, endings or oxygen contents can give very different values."], "caution": "Some of these results are doubtful; see the notes after them.", "substrate": {"formula": "TiC", "space_group": "Fm-3m", "lattice_lengths_A": [4.326, 4.326, 4.326], "face": "(100)", "cells_in_the_ending": 1, "outer_planes_before_relaxing": "TiC, TiC at 2.2 Å", "on_the_relaxed_bare_face": "each element's outermost atom lies at a depth of 0.0 Å for C and 0.1 Å for Ti", "bare_work_function_eV": 4.58}, "film": {"formula": "HoRh", "space_group": "Pm-3m", "lattice_lengths_A": [3.374, 3.374, 3.374], "face": "(100)", "cells_in_the_ending": 1, "outer_planes_before_relaxing": "Rh, Ho at 1.7 Å", "on_the_relaxed_bare_face": "each element's outermost atom lies at a depth of 0.0 Å for Rh and 1.1 Å for Ho", "note": "The lattice lengths are the unstrained crystal's, and the bare levels the strained film's.", "bare_work_function_eV": 4.15}, "fit": "4 cells of HoRh(100) on 5 of TiC(100), with [001] along [01-3], in 46.8 Å² and 92 atoms; the film is strained by +1.4% and +1.4% in the plane and −1.3% along its normal", "values": {"work_of_separation_J_per_m2": 3.19, "shortest_distance_across_A": 2.12, "contact_potential_eV": -0.43}, "standard_errors": {}, "definitions": {"work_of_separation_J_per_m2": "The energy to part the interface into two relaxed slabs, with the film still strained.", "shortest_distance_across_A": "The shortest distance between an atom of the substrate and one of the film.", "contact_potential_eV": "The film's work function less the substrate's, on the bare faces that join."}, "search": ["the learned potential PET-MAD, with D3's dispersion, relaxed 32 placings of 2 pairs of endings, and has a work of separation of 3.46 J/m² for this one", "TiC ends, before relaxing and in one cell of its face, in TiC, TiC at 2.2 Å", "HoRh ends, before relaxing and in one cell of its face, in Rh, Ho at 1.7 Å", "the potential has no spin, and was given Y in place of Ho"], "other_endings": ["in the same DFT with HoRh ending in Ho, Rh at 1.7 Å, which ranks 0.81 J/m² behind: contact potential −1.18 eV and work of separation 2.49 J/m², with a bare work function of 3.40 eV for HoRh and Ho–C nearest across (its joined cell's furthest atom, of C, moved 0.47 Å)"], "bonding": "shortest distance across 2.12 Å (Rh–C, the film's atom first); contacts within 1.17 times their covalent radii and 0.7 Å of both atoms' shortest: Rh–C 8.5 per nm² at 2.12 Å, Rh–Ti 8.5 per nm² at 2.58 Å, Ho–C 2.1 per nm² at 2.71 Å, Ho–Ti 2.1 per nm² at 3.64 Å", "structure": {"cell_A": [[3.059, 6.118, 0.0], [-6.118, 3.059, 0.0], [0.0, 0.0, 38.4]], "symbols": "Ti C Ti C Ti C Ti C Ti C Ti C Ti C Ti C Ti C Ti C Ti C Ti C Ti C Ti C Ti C Ti C Ti C Ti C Ti C Ti C Ti C Ti C Ti C Ti C Ti C Ti C Ti C Ti C Ti C Ti C Ho Rh Ho Rh Ho Rh Ho Rh Ho Rh Ho Rh Ho Rh Ho Rh Ho Rh Ho Rh Ho Rh Ho Rh Ho Rh Ho Rh Ho Rh Ho Rh", "substrate_atoms": 60, "positions_from_the_learned_potential_A": [[-1.53, 4.59, 7.16], [-3.06, 3.06, 7.06], [-3.06, 3.06, 9.25], [-1.53, 4.59, 9.24], [-1.53, 4.59, 11.4], [-3.06, 3.06, 11.39], [-3.06, 3.06, 13.55], [-1.53, 4.59, 13.56], [-1.53, 4.6, 15.71], [-3.05, 3.06, 15.72], [-3.04, 3.12, 17.78], [-1.54, 4.6, 17.88], [-1.53, 7.65, 7.16], [-3.06, 6.12, 7.06], [-3.06, 6.12, 9.25], [-1.53, 7.65, 9.24], [-1.53, 7.65, 11.4], [-3.06, 6.12, 11.39], [-3.06, 6.12, 13.55], [-1.53, 7.65, 13.56], [-1.52, 7.65, 15.71], [-3.07, 6.12, 15.72], [-3.12, 6.13, 17.78], [-1.51, 7.66, 17.88], [-4.59, 4.59, 7.16], [3.06, 6.12, 7.06], [-0.0, 0.0, 9.25], [-4.59, 4.59, 9.24], [-4.59, 4.59, 11.4], [3.06, 6.12, 11.39], [3.06, 6.12, 13.55], [-4.59, 4.59, 13.55], [-4.59, 4.59, 15.68], [-3.05, 9.16, 15.72], [-6.06, 3.04, 17.78], [-4.59, 4.59, 17.87], [1.53, 4.59, 7.16], [-0.0, 3.06, 7.06], [-0.0, 3.06, 9.25], [1.53, 4.59, 9.24], [1.53, 4.59, 11.4], [-0.0, 3.06, 11.39], [-0.0, 3.06, 13.55], [1.53, 4.59, 13.56], [1.52, 4.59, 15.71], [-0.01, 3.05, 15.72], [-0.01, 3.0, 17.78], [1.51, 4.58, 17.88], [-1.53, 1.53, 7.16], [-0.0, 6.12, 7.06], [-0.0, 6.12, 9.25], [-1.53, 1.53, 9.24], [-1.53, 1.53, 11.4], [-0.0, 6.12, 11.39], [-0.0, 6.12, 13.56], [-1.53, 1.53, 13.56], [-1.53, 1.52, 15.71], [0.0, 6.12, 15.74], [-0.0, 6.12, 17.81], [-1.52, 1.51, 17.88], [-4.58, 4.59, 31.34], [-2.29, 5.36, 29.78], [-4.58, 4.6, 28.01], [-2.29, 5.36, 26.32], [-4.58, 4.6, 24.65], [-2.38, 5.32, 22.99], [-4.59, 4.59, 20.62], [-1.86, 5.2, 19.84], [-3.05, 7.65, 31.34], [-3.82, 2.3, 29.78], [-3.05, 7.66, 28.01], [-3.82, 2.3, 26.32], [-3.06, 7.66, 24.65], [-3.87, 2.38, 23.0], [-3.06, 7.65, 21.32], [-0.92, 7.98, 19.84], [-1.52, 3.06, 31.34], [0.77, 3.83, 29.78], [-1.52, 3.07, 28.01], [0.77, 3.83, 26.32], [-1.53, 3.07, 24.65], [0.81, 3.75, 23.0], [-1.53, 3.06, 21.32], [0.91, 4.26, 19.84], [0.01, 6.12, 31.34], [-0.76, 0.77, 29.78], [0.01, 6.13, 28.01], [-0.76, 0.77, 26.32], [0.0, 6.13, 24.65], [-0.68, 0.81, 23.0], [-0.0, 6.12, 21.6], [-1.2, 0.92, 19.84]], "relaxed_positions_A": [[-1.53, 4.59, 7.16], [-3.06, 3.06, 7.06], [-3.06, 3.06, 9.25], [-1.53, 4.59, 9.24], [-1.53, 4.59, 11.4], [-3.06, 3.06, 11.39], [-3.06, 3.06, 13.55], [-1.53, 4.59, 13.56], [-1.53, 4.6, 15.71], [-3.05, 3.07, 15.71], [-3.04, 3.11, 17.79], [-1.55, 4.61, 17.89], [-1.53, 7.65, 7.16], [-3.06, 6.12, 7.06], [-3.06, 6.12, 9.25], [-1.53, 7.65, 9.24], [-1.53, 7.65, 11.4], [-3.06, 6.12, 11.39], [-3.06, 6.12, 13.55], [-1.53, 7.65, 13.56], [-1.52, 7.65, 15.71], [-3.07, 6.13, 15.71], [-3.11, 6.14, 17.79], [-1.51, 7.67, 17.89], [-4.59, 4.59, 7.16], [3.06, 6.12, 7.06], [-0.0, 0.0, 9.25], [-4.59, 4.59, 9.24], [-4.59, 4.59, 11.4], [3.06, 6.12, 11.39], [3.06, 6.12, 13.55], [-4.59, 4.59, 13.56], [-4.59, 4.59, 15.68], [-3.05, 9.17, 15.71], [-6.07, 3.04, 17.79], [-4.59, 4.59, 17.89], [1.53, 4.59, 7.16], [-0.0, 3.06, 7.06], [-0.0, 3.06, 9.25], [1.53, 4.59, 9.24], [1.53, 4.59, 11.4], [-0.0, 3.06, 11.39], [-0.0, 3.06, 13.55], [1.53, 4.59, 13.56], [1.52, 4.59, 15.71], [-0.01, 3.05, 15.71], [-0.02, 3.01, 17.79], [1.5, 4.57, 17.89], [-1.53, 1.53, 7.16], [-0.0, 6.12, 7.06], [-0.0, 6.12, 9.25], [-1.53, 1.53, 9.24], [-1.53, 1.53, 11.4], [-0.0, 6.12, 11.39], [-0.0, 6.12, 13.56], [-1.53, 1.53, 13.56], [-1.53, 1.52, 15.71], [-0.0, 6.12, 15.73], [-0.0, 6.12, 17.84], [-1.51, 1.51, 17.89], [-4.59, 4.59, 31.21], [-2.3, 5.35, 29.66], [-4.59, 4.59, 27.88], [-2.29, 5.36, 26.2], [-4.59, 4.59, 24.53], [-2.34, 5.34, 22.95], [-4.59, 4.59, 20.59], [-1.94, 5.2, 19.89], [-3.06, 7.64, 31.21], [-3.83, 2.29, 29.66], [-3.06, 7.65, 27.88], [-3.82, 2.3, 26.2], [-3.06, 7.65, 24.53], [-3.84, 2.34, 22.95], [-3.06, 7.65, 21.27], [-0.92, 8.06, 19.89], [-1.53, 3.06, 31.21], [0.76, 3.82, 29.66], [-1.53, 3.06, 27.88], [0.76, 3.83, 26.2], [-1.53, 3.06, 24.53], [0.78, 3.78, 22.95], [-1.53, 3.06, 21.27], [0.92, 4.18, 19.89], [0.0, 6.12, 31.21], [-0.77, 0.76, 29.66], [0.0, 6.12, 27.88], [-0.76, 0.77, 26.2], [-0.0, 6.12, 24.53], [-0.72, 0.78, 22.95], [-0.0, 6.12, 21.48], [-1.12, 0.92, 19.89]], "largest_force_eV_per_A": 0.039}, "notes_on_the_results": {"known_limit": "Where our DFT code holds a lanthanide's 4f shell in the core, it uses pslibrary's PAW files with an added f projector. That projector was set by agreement with VASP, so a repeat in VASP isn't wholly independent. "}, "run_times": ["structure search with the learned potential PET-MAD and D3 (92 atoms): 89 s on 16 vCPUs (Intel Xeon).", "r²SCAN+rVV10 relaxation of a slab in our DFT code, 5 runs (32 to 92 atoms): 20 to 101 s each on 16 vCPUs (AMD EPYC, Intel Xeon).", "r²SCAN+rVV10 single point of a slab in our DFT code, 5 runs (32 to 92 atoms): 50 to 283 s each on 16 vCPUs (AMD EPYC, Intel Xeon)."]}